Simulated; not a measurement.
{"formula": "Yb2Ti2O7", "space_group": "Fd-3m", "property": "the elastic constants, and the bulk, shear and Young's moduli", "method": {"name": "small strains, starting from the crystal as relaxed in revPBE+D3", "program": "our DFT code", "run_in": "revPBE+D3", "as_run": ["Our DFT code strained the relaxed crystal, in revPBE+D3."], "in_general": "The cell is strained slightly along each independent direction, its atoms are relaxed, and the elastic constants are read from the stresses, in the ground state's own method and magnetic order. The moduli are Hill's means for a dense polycrystal at 0 K. They say how a perfect crystal gives at first, and nothing of when it yields or breaks. Our DFT code, VASP or ABINIT gives the forces and stresses, and our own scripts fit the constants to them. Outside our DFT code they also relax the atoms, and they correct VASP's stress for its cutoff.", "caveats": ["The ground state's runs didn't search the filling of the open d or f shell, so a state of lower energy, perhaps with a gap, may have been missed."]}, "notes": ["Our DFT code strained the relaxed crystal, in revPBE+D3."], "structure": {"origin_choice": 2, "cell": {"a": 10.054}, "sites": [["Yb", "16c", 0, 0, 0], ["Ti", "16d", 0.5, 0.5, 0.5], ["O", "8a", 0.125, 0.125, 0.125], ["O", "48f", 0.4194, 0.125, 0.125]], "relaxed_in": "revPBE+D3", "starting_structure": "a measured one from the Crystallography Open Database"}, "values": {"bulk_modulus_in_GPa": 178, "shear_modulus_in_GPa": 97, "Young's_modulus_in_GPa": 246}, "notes_on_the_results": {"notes": ["Elastic constants in GPa (atoms relaxed under strains of about 2%): C₁₁ = 319, C₁₂ = 108, C₄₄ = 91.4.", "A polycrystal, by Hill's mean: bulk modulus 178 GPa, shear modulus 96.7 GPa, Young's modulus 246 GPa, Poisson's ratio 0.27."]}, "run_times": {"this_calculation": ["Our DFT code, revPBE+D3 relaxation in a fixed cell for the elastic constants, 3 runs (22 atoms, 10×10×10 k-mesh, spin-polarised): from 47 s (2 steps) to 7.3 min (5 steps) on 16 vCPUs (AMD EPYC), summing to 13 min."]}}